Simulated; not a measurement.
{"formula": "Li4CoH6", "space_group": "P4/mnc", "property": "phonon spectrum", "method": {"name": "harmonic phonons by finite displacements in r²SCAN", "program": "Our DFT code for the forces and phonopy 4.13 for the interpolation, with our own scripts for the force constants and sums", "known_error": "In our tests of r²SCAN, 11 of 136 crystals with a measured structure had an imaginary mode, and in 7 crystals whose lowest mode was at 20i to 73i cm⁻¹, VASP's lay within 9 cm⁻¹ of it."}, "notes": ["The force constants are from frozen waves at 6 distinct wavevectors, on a superlattice that is at least 11 Å across.", "The electrons are smeared by 0.15 eV, which weakens any anomaly that comes from the Fermi surface.", "The zone's boundary is listed only where a wave doubles the cell.", "The k-points can move a metal's low modes far: in our tests a denser mesh raised one by half in one metal, and made a large imaginary one real in another.", "The spectrum is that of this magnetic state, and weak moments that the real metal lacks could hide an instability.", "The dispersion's lines are in the reciprocal axes of the conventional cell, and run from Γ up to the wave that doubles the primitive cell. A point with * is interpolated, which is least sure for the lowest branches, and can make a real mode imaginary.", "A negative frequency is an imaginary one.", "The remaining notes are on the crystal's structure and ground state.", "r²SCAN can give a metal moments that are too large, or that the real one lacks, and can choose the wrong order.", "r²SCAN puts the magnetic metals Cr, Fe and Co too low in energy beside many of their compounds, so this crystal's energy above the hull may be too high."], "caution": "Some of these results are doubtful; see the notes after them.", "values": {"has_imaginary_modes": true, "most_imaginary_frequency_cm-1": -526, "most_imaginary_at": "A", "highest_frequency_cm-1": 1577, "optical_frequencies_at_gamma_cm-1": [-109, -109, 108, 165, 185, 201, 201, 231, 239, 246, 246, 253, 253, 261, 328, 328, 342, 355, 372, 411, 429, 429, 433, 475, 482, 482, 500, 561, 561, 586, 586, 589, 614, 866, 878, 878, 889, 890, 890, 901, 919, 919, 927, 931, 931, 993, 993, 1005, 1007, 1010, 1010, 1369, 1397, 1397, 1414, 1414, 1442, 1465, 1481, 1482, 1492, 1552, 1562], "frequencies_at_zone_boundary_cm-1": {"A": [-526, -526, 146, 146, 149, 149, 149, 149, 229, 229, 242, 242, 242, 242, 243, 243, 259, 259, 302, 302, 309, 309, 309, 309, 450, 450, 450, 450, 450, 450, 579, 579, 589, 589, 589, 589, 699, 699, 873, 873, 878, 878, 878, 878, 901, 901, 915, 915, 915, 915, 1003, 1003, 1011, 1011, 1011, 1011, 1141, 1141, 1312, 1312, 1487, 1487, 1487, 1487, 1559, 1559], "M": [-113, -113, 89, 89, 117, 117, 121, 121, 190, 190, 201, 201, 251, 251, 287, 287, 288, 288, 310, 310, 328, 328, 364, 364, 423, 423, 446, 446, 477, 477, 579, 579, 581, 581, 584, 584, 793, 793, 865, 865, 876, 876, 883, 883, 910, 910, 914, 914, 926, 926, 994, 994, 1011, 1011, 1021, 1021, 1193, 1193, 1480, 1480, 1487, 1487, 1497, 1497, 1545, 1545], "X": [23, 23, 95, 95, 117, 117, 163, 163, 207, 207, 211, 211, 221, 221, 268, 268, 308, 308, 321, 321, 345, 345, 419, 419, 451, 451, 453, 453, 458, 458, 573, 573, 584, 584, 600, 600, 855, 855, 872, 872, 884, 884, 887, 887, 908, 908, 923, 923, 974, 974, 1003, 1003, 1009, 1009, 1036, 1036, 1403, 1403, 1427, 1427, 1487, 1487, 1491, 1491, 1545, 1545], "Z": [90, 90, 90, 90, 160, 160, 193, 193, 204, 204, 205, 205, 205, 205, 288, 288, 288, 288, 295, 295, 364, 364, 420, 420, 455, 455, 455, 455, 463, 463, 580, 580, 580, 580, 603, 603, 881, 881, 883, 883, 883, 883, 890, 890, 923, 923, 923, 923, 1004, 1004, 1004, 1004, 1008, 1008, 1228, 1228, 1406, 1406, 1406, 1406, 1422, 1422, 1464, 1464, 1565, 1565], "R": [115, 115, 129, 129, 139, 139, 152, 152, 180, 180, 222, 222, 243, 243, 255, 255, 292, 292, 315, 315, 329, 329, 366, 366, 426, 426, 448, 448, 475, 475, 577, 577, 579, 579, 610, 610, 816, 816, 874, 874, 879, 879, 886, 886, 903, 903, 916, 916, 928, 928, 997, 997, 1013, 1013, 1048, 1048, 1311, 1311, 1406, 1406, 1451, 1451, 1487, 1487, 1562, 1562]}, "dispersion_cm-1": {"(ζ, 0, 0)": {"ζ = 0": [-109, -109, 0, 0, 0, 108, 165, 185, 201, 201, 231, 239, 246, 246, 253, 253, 261, 328, 328, 342, 355, 372, 411, 429, 429, 433, 475, 482, 482, 500, 561, 561, 586, 586, 589, 614, 866, 878, 878, 889, 890, 890, 901, 919, 919, 927, 931, 931, 993, 993, 1005, 1007, 1010, 1010, 1369, 1397, 1397, 1414, 1414, 1442, 1465, 1481, 1482, 1492, 1552, 1562], "ζ = 1/4*": [-89, -43, 56, 62, 80, 102, 161, 188, 191, 199, 219, 228, 238, 249, 253, 272, 280, 303, 334, 342, 344, 361, 413, 426, 437, 439, 469, 471, 473, 484, 564, 570, 582, 587, 594, 609, 868, 879, 879, 881, 882, 889, 902, 906, 912, 920, 923, 924, 997, 998, 1004, 1006, 1009, 1010, 1142, 1174, 1403, 1404, 1430, 1441, 1483, 1491, 1498, 1506, 1554, 1555], "ζ = 1/2": [23, 23, 95, 95, 117, 117, 163, 163, 207, 207, 211, 211, 221, 221, 268, 268, 308, 308, 321, 321, 345, 345, 419, 419, 451, 451, 453, 453, 458, 458, 573, 573, 584, 584, 600, 600, 855, 855, 872, 872, 884, 884, 887, 887, 908, 908, 923, 923, 974, 974, 1003, 1003, 1009, 1009, 1036, 1036, 1403, 1403, 1427, 1427, 1487, 1487, 1491, 1491, 1545, 1545]}, "(ζ, ζ, 0)": {"ζ = 0": [-109, -109, 0, 0, 0, 108, 165, 185, 201, 201, 231, 239, 246, 246, 253, 253, 261, 328, 328, 342, 355, 372, 411, 429, 429, 433, 475, 482, 482, 500, 561, 561, 586, 586, 589, 614, 866, 878, 878, 889, 890, 890, 901, 919, 919, 927, 931, 931, 993, 993, 1005, 1007, 1010, 1010, 1369, 1397, 1397, 1414, 1414, 1442, 1465, 1481, 1482, 1492, 1552, 1562], "ζ = 1/4*": [-37, 48, 74, 80, 107, 108, 151, 169, 196, 211, 213, 220, 235, 255, 266, 271, 273, 304, 325, 330, 342, 350, 415, 426, 433, 439, 449, 463, 466, 483, 571, 573, 584, 585, 596, 603, 867, 870, 876, 876, 882, 883, 898, 903, 914, 915, 917, 921, 993, 998, 1003, 1006, 1009, 1016, 1058, 1092, 1264, 1271, 1472, 1484, 1490, 1496, 1498, 1513, 1552, 1556], "ζ = 1/2": [-113, -113, 89, 89, 117, 117, 121, 121, 190, 190, 201, 201, 251, 251, 287, 287, 288, 288, 310, 310, 328, 328, 364, 364, 423, 423, 446, 446, 477, 477, 579, 579, 581, 581, 584, 584, 793, 793, 865, 865, 876, 876, 883, 883, 910, 910, 914, 914, 926, 926, 994, 994, 1011, 1011, 1021, 1021, 1193, 1193, 1480, 1480, 1487, 1487, 1497, 1497, 1545, 1545]}, "(0, 0, ζ)": {"ζ = 0": [-109, -109, 0, 0, 0, 108, 165, 185, 201, 201, 231, 239, 246, 246, 253, 253, 261, 328, 328, 342, 355, 372, 411, 429, 429, 433, 475, 482, 482, 500, 561, 561, 586, 586, 589, 614, 866, 878, 878, 889, 890, 890, 901, 919, 919, 927, 931, 931, 993, 993, 1005, 1007, 1010, 1010, 1369, 1397, 1397, 1414, 1414, 1442, 1465, 1481, 1482, 1492, 1552, 1562], "ζ = 1/4*": [-39, -39, 56, 56, 102, 144, 171, 177, 193, 193, 218, 235, 235, 247, 253, 264, 264, 316, 316, 332, 358, 369, 414, 429, 437, 437, 469, 474, 474, 484, 568, 568, 585, 585, 593, 611, 871, 879, 879, 887, 887, 887, 895, 912, 919, 919, 928, 928, 997, 997, 1006, 1008, 1009, 1009, 1299, 1346, 1400, 1400, 1412, 1412, 1438, 1448, 1449, 1476, 1572, 1577], "ζ = 1/2": [90, 90, 90, 90, 160, 160, 193, 193, 204, 204, 205, 205, 205, 205, 288, 288, 288, 288, 295, 295, 364, 364, 420, 420, 455, 455, 455, 455, 463, 463, 580, 580, 580, 580, 603, 603, 881, 881, 883, 883, 883, 883, 890, 890, 923, 923, 923, 923, 1004, 1004, 1004, 1004, 1008, 1008, 1228, 1228, 1406, 1406, 1406, 1406, 1422, 1422, 1464, 1464, 1565, 1565]}}, "density_of_states": {"bin_width_cm-1": 100, "percent_of_modes": [3, 10, 12, 8, 11, 7, 2, 1, 11, 11, 7, 1, 1, 3, 7, 4], "percent_imaginary": 1.2}, "mean_frequency_cm-1": null, "zero_point_energy_meV_per_atom": null, "vibrational_entropy_J_per_K_mol_atoms": null, "isochoric_heat_capacity_J_per_K_mol_atoms": null}, "structure": {"cell": {"a": 5.639, "c": 5.733}, "sites": [["Li", "8g", 0.2, 0.7, 0.25], ["Co", "2a", 0, 0, 0], ["H", "4e", 0, 0, 0.2771], ["H", "8h", 0.0566, 0.2791, 0]], "relaxed_in": "r²SCAN", "starting_structure": "a calculated one from the Alexandria database"}, "ground_state": {"method": "r²SCAN", "program": "our DFT code", "energy_above_hull_meV_per_atom": 36, "magnetic_order": "antiferromagnetic", "kind_of_order_is_decided_in_this_method": false}, "notes_on_the_results": {"notes": ["The imaginary modes weren't calculated again with more k-points, although too few can make one where the bands are steep.", "There are imaginary modes at 3 of the 6 wavevectors that were calculated. The lowest calculated mode is 526i cm⁻¹ at A. It has 60% of its kinetic energy on H and 40% on Li, and moves the atoms mostly perpendicular to c. H moves furthest. So in r²SCAN the crystal would distort at 0 K, but that functional can invent such a mode in a magnetic metal. In our test it gave a stable ferromagnet (hcp Co) a mode of about 250i cm⁻¹ in two codes, where PBEsol has a real one at 266 cm⁻¹.", "The sums over the modes don't count as values, since they need every mode to be real. With every imaginary mode, which is 1.2% of all, taken as a real one of the same size, the sums over the zone give a mean frequency of 681 cm⁻¹, a zero-point energy of 126.6 meV per atom, and at 298 K an entropy of 11.7 and a heat capacity of 12.8 J/(K·mol of atoms). The lowest gap in the spectrum runs from 500 to 561 cm⁻¹.", "The forces are those of its calculated antiferromagnetic order at 0 K.", "The remaining notes are on the crystal's structure and ground state.", "The magnetic order is undecided, since the lowest states are too close to rank with confidence.", "The ground state's Fermi level lies about 1.0 eV above a gap of about 1.6 eV, with 2 electrons between them for every 22 atoms."]}, "run_times": {"this_property": ["Our DFT code, r²SCAN single point, 48 runs (spin-polarised): from 9 s (22 atoms, 256 k-points) to 1.8 min (44 atoms, 128 k-points) on 16 vCPUs, summing to 36 min.", "phonopy, phonon spectrum and thermal properties from given force constants (22 atoms): 2 s on 4 vCPUs (Intel Xeon).", "phonopy, phonon density of states from given force constants (22 atoms): 1 s on 4 vCPUs (Intel Xeon).", "phonopy, phonon dispersion from given force constants (22 atoms): 1 s on 4 vCPUs (Intel Xeon).", "Together these used 9.5 vCPU-hours."]}}